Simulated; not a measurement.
{"formula": "Na4Sc3CrTe8", "space_group": "R-3m", "property": "relaxed structure and formation energy", "method": {"name": "r²SCAN+rVV10", "program": "dft"}, "notes": ["A learned potential took the relaxation's first steps, and DFT finished it. No distortion of lower symmetry was looked for, except any that an order of spins or orbitals brings, so the crystal may be unstable against one.", "The values with spin–orbit coupling rest on a further run, with no atom moved and the spins started along c. All the others leave it out.", "The hull is built from a list of measured and predicted phases of these elements, in the same method. Most of those were relaxed by a learned potential and then loosely by DFT, which in a few left the potential's cell as it was.", "In our tests the cohesive energies of 22 transition metals missed by 0.4 eV per atom on average, and a compound carries its elements' errors in proportion.", "A label such as Na1 counts that element's sites, in the structure's order.", "Our list of phases has no other structure of this formula, so none was compared.", "Its band edges weren't searched for again with spin–orbit coupling, so its gap with that may be too wide. Its two gaps alone don't show whether spin–orbit coupling has inverted the bands.", "Without a U, the gap in r²SCAN+rVV10 of a compound with moments on an open d shell can be several times too narrow.", "With spin–orbit coupling a gap in r²SCAN+rVV10 is usually too narrow, unless the bands are inverted, so it needn't be nearer the real one than the gap without.", "r²SCAN+rVV10 can choose the wrong magnetic order, or give one to a crystal that really has none."], "structure": {"cell": {"a": 8.342, "c": 22.177}, "sites": [["Na", "3a", 0, 0, 0], ["Na", "9e", 0.5, 0, 0], ["Sc", "9d", 0.5, 0, 0.5], ["Cr", "3b", 0, 0, 0.5], ["Te", "6c", 0, 0, 0.2414], ["Te", "18h", 0.1609, 0.8391, 0.5723]], "relaxed_in": "r²SCAN+rVV10", "before_relaxation": {"source": "a calculated one from the Alexandria database", "space_group": "R-3m", "cell": {"a": 8.384, "c": 22.6}, "sites": [["Na", "3a", 0, 0, 0], ["Na", "9e", 0.5, 0, 0], ["Sc", "9d", 0.5, 0, 0.5], ["Cr", "3b", 0, 0, 0.5], ["Te", "6c", 0, 0, 0.2404], ["Te", "18h", 0.1604, 0.8396, 0.5712]]}}, "values": {"formation_energy_eV_per_atom": -1.226, "energy_above_hull_meV_per_atom": 20, "cohesive_energy_eV_per_atom": 3.79, "band_gap_eV": 0.41, "density_g_per_cm3": 4.84, "volume_Å3_per_atom": 27.84, "magnetic_order": "antiferromagnetic", "kind_of_order_is_decided_in_this_method": true, "net_moment_μB_per_formula_unit": 0.0, "formation_energy_with_spin_orbit_eV_per_atom": -1.218, "band_gap_with_spin_orbit_eV": 0.12, "dimensions_of_bonding": 3, "is_polar": false, "nearest_neighbours_Å": {"Cr–Te": 2.82, "Sc–Te": 2.92, "Na–Te": 3.15}, "neighbours": {"Na1": "6 Te at 3.25 Å [NaTe₆ octahedron, angles 83 to 97°]", "Na2": "6 Te (2 at 3.15 and 4 at 3.16 Å) [NaTe₆ octahedron, angles 79 to 101°]", "Sc": "6 Te (2 at 2.92 and 4 at 2.93 Å) [ScTe₆ octahedron, angles 85 to 95°]", "Cr": "6 Te at 2.82 Å [CrTe₆ octahedron]", "Te1": "3 Sc at 2.92 Å and 3 Na at 3.15 Å", "Te2": "1 Cr at 2.82 Å, 2 Sc at 2.93 Å and 3 Na (2 at 3.16 and 1 at 3.25 Å)"}, "lowest_mixture_of_other_formulas": [{"formula": "NaScTe2", "space_group": "R-3m", "share_of_atoms": 0.75, "formation_energy_eV_per_atom": -1.409, "structure_is_by_analogy": true}, {"formula": "NaCrTe2", "space_group": "P-3m1", "share_of_atoms": 0.25, "formation_energy_eV_per_atom": -0.754, "structure_is_from": "OQMD"}], "energy_above_that_mixture_meV_per_atom": 20}, "notes_on_the_results": {"notes": ["Through its 6 Te, Na1 shares edges with 6 Na and 6 Sc, and corners with 6 Cr. Through its 6 Te, Na2 shares edges with 6 Na, 4 Sc and 2 Cr, and corners with 6 Sc. Through its 6 Te, Sc shares edges with 6 Na, 4 Sc and 2 Cr, and corners with 6 Na. Through its 6 Te, Cr shares edges with 6 Na and 6 Sc, and corners with 6 Na.", "The formation energy is relative to bcc Na, hcp Sc (ferromagnetic in r²SCAN+rVV10, unlike the real metal; the moments lower that metal by about 40 meV per Sc atom), antiferromagnetic bcc Cr and trigonal Te.", "Whether the band gap is direct is left open, since the calculated cell, of 32 atoms, is nearly 8 copies of a smaller one, whose bands it folds together."], "on_the_method": {"known_error": "On compounds with a large volume per atom in our tests, it missed measured formation enthalpies by 0.06 eV per atom and volumes by 1.7% on average. Its competing phases and elements may have used any of our builds. Put on one zero, their energies agreed within 0.13 meV per atom in nine of ten, but about one magnetic run in fifty ended in another state."}}, "run_times": {"relaxation_and_ground_state": ["The learned potential PET-OMat, first guess at the structure, which DFT may not use (16 atoms): 8 s on 4 vCPUs (AMD EPYC).", "r²SCAN+rVV10 single point, 2 runs (16 atoms, spin-polarised): 35 s (50 k-points, light settings) and 36 s (25 k-points) on 4 vCPUs (Intel Xeon).", "r²SCAN+rVV10 single point, 7 runs (spin-polarised): from 6 s (16 atoms, 108 k-points) to 99 s (32 atoms, 54 k-points) on 16 vCPUs, summing to 3.7 min.", "r²SCAN+rVV10 relaxation (16 atoms, 50 k-points, spin-polarised, 5 steps): 21 s on 16 vCPUs (Intel Xeon).", "r²SCAN+rVV10 single point with band energies, 3 runs (32 atoms, spin-polarised): from 46 s (18 k-points, bands at 10 k-points) to 2.3 min (54 k-points, bands at 78 k-points) on 16 vCPUs, summing to 3.9 min.", "r²SCAN+rVV10+SOC single point with band energies (32 atoms, 18 k-points, bands at 10 k-points): 49 s on 16 vCPUs (AMD EPYC).", "Together these used 2.4 vCPU-hours."]}}